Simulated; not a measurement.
{"material": "rutile TiO₂ with 2 Al for Ti and 2 F for O in 8 formula units, in the lowest arrangement found, stress-free", "wanted": "its energy against competing phases", "series": ["rutile TiO₂ with 2 Al for Ti in 8 formula units, made neutral, in the lowest arrangement found, stress-free: what makes it neutral changes", "rutile TiO₂ with n times 1 Al for Ti and 1 F for O, in the lowest arrangement found, stress-free: the share changes", "rutile TiO₂ with 2 M for Ti and 2 F for O in 8 formula units, in the lowest arrangement found, stress-free: M changes"], "method": "Plane-wave PAW DFT in VASP 6.6.1 (a patched build, r10), at 0 K and without spin, in a neutral periodic cell, Ti₆Al₂O₁₄F₂. It has a cutoff of 600 eV, mostly the GW potentials, a correction for Pulay stress, and 16 k-points, moved a quarter of a step off Γ. The learned potential PET-MAD relaxed all 96 distinct arrangements of the added and missing atoms. It then searched for distortions from 222 shaken starts, and PBEsol relaxed its lowest 6 minima and went on from the lowest. The arrangements had two searches, of which the second and longer favoured symmetric ones, and replaced the first only if PBEsol put it 3 meV per formula unit lower. Each functional relaxed the atoms and the lattice itself, and went on downhill wherever a vibration at Γ was unstable, alone or with a strain, whose stiffness was taken from the learned potential. So only distortions with this cell's period were tried. Each other phase has its own search and relaxations, in a cell and on a k-mesh of its own. The α-PbO₂-type and brookite cells had no test of their vibrations in DFT. HSE06's energies are for the r²SCAN+rVV10 structures, as PBEsol's on a fine k-mesh plus the hybrid's change from it on a coarse one.", "definitions": "A formula unit is that of the undoped host, TiO₂, with its share of any added or missing atoms. Energies have no zero-point or thermal part, and no surfaces. A cell's framework is the bonds of the cations on Ti's sites, up to 1.3 times each one's mean length. The cell counts as its phase while it keeps most of the ideal framework's bonds, gains few others, and keeps roughly its shape, so it may be tilted, distorted, or rebuilt around a dopant. Coordinations are Hoppe's effective ones.", "known_errors": ["Against measurements, where the first method is judged by marks that were set beforehand.", "The enthalpy from undoped rutile to anatase, brookite and α-PbO₂-type TiO₂, in r²SCAN+rVV10, PBEsol, the LDA and HSE06: 3 changes are off by 169%, 287%, 240% and 305% of their mean size (mark 50%); the sign is right in 0, 0, 0 and 0 of 3 (mark 100%). That misses.", "Every method here puts undoped anatase, brookite and α-PbO₂-type TiO₂ below rutile, though all three are measured to lie above it.", "In four cases, finer k-meshes moved these energies by up to 1.5 meV per formula unit (6% of that difference), and HSE06's by up to 4 meV (1% of that one).", "A doped cell is one arrangement, and not an average over them. So the arrangement, and the cell's shape, can decide the sign of a change, and of a trend with the share.", "The learned potential slightly favours polar forms. Of the first 135 cells that were searched again from another seed, two ended lower, by 1 and 4 meV per formula unit. "], "the anatase phase's energy over the rutile one's, in meV per formula unit": {"r²SCAN+rVV10": 54.3, "PBEsol": 3.8, "LDA": 31.7, "HSE06": -23.1, "methods_agree_on_the_sign": "no"}, "the α-PbO₂-type phase's energy over the rutile one's, in meV per formula unit": {"r²SCAN+rVV10": 6.6, "PBEsol": 14.2, "LDA": 4.2, "HSE06": 33.6, "methods_agree_on_the_sign": "yes"}, "the brookite phase's energy over the rutile one's, in meV per formula unit": {"r²SCAN+rVV10": 4.0, "PBEsol": -16.0, "LDA": -8.9, "HSE06": -15.1, "methods_agree_on_the_sign": "no"}, "changes": {"from": "rutile TiO₂, stress-free", "the anatase phase's energy over the rutile one's, in meV per formula unit": {"r²SCAN+rVV10": 58.6, "PBEsol": 66.6, "LDA": 66.3, "HSE06": 68.2, "methods_agree_on_the_sign": "yes"}, "the α-PbO₂-type phase's energy over the rutile one's, in meV per formula unit": {"r²SCAN+rVV10": 33.2, "PBEsol": 36.6, "LDA": 32.7, "HSE06": 39.8, "methods_agree_on_the_sign": "yes"}, "the brookite phase's energy over the rutile one's, in meV per formula unit": {"r²SCAN+rVV10": 19.7, "PBEsol": 25.3, "LDA": 22.5, "HSE06": 25.7, "methods_agree_on_the_sign": "yes"}}, "each_phase_in_r²SCAN+rVV10": {"rutile": {"space_group": "Cm", "a_b_c_A": [4.567, 4.567, 2.918], "volume_per_formula_unit_A3": 30.41, "mean_bond_A_and_coordination": {"Al": [1.891, 6.0], "Ti": [1.929, 5.5]}, "framework's_bonds": {"ideal": 48, "lost": 0, "new": 0}, "largest_shift_from_an_ideal_site_A": 0.29, "HSE06_gap_eV": 3.88}, "anatase": {"space_group": "P222_1", "a_b_c_A": [3.734, 3.734, 9.524], "volume_per_formula_unit_A3": 33.2, "mean_bond_A_and_coordination": {"Ti": [1.933, 5.7], "Al": [1.868, 5.8]}, "framework's_bonds": {"ideal": 48, "lost": 0, "new": 0}, "largest_shift_from_an_ideal_site_A": 0.21, "HSE06_gap_eV": 3.71}, "α-PbO₂-type": {"space_group": "P1", "a_b_c_A": [4.485, 5.447, 4.861], "volume_per_formula_unit_A3": 29.68, "mean_bond_A_and_coordination": {"Al": [1.888, 6.0], "Ti": [1.924, 5.3]}, "framework's_bonds": {"ideal": 48, "lost": 0, "new": 0}, "largest_shift_from_an_ideal_site_A": 0.18, "HSE06_gap_eV": 4.31}, "brookite": {"space_group": "P-1", "a_b_c_A": [9.098, 5.417, 5.057], "volume_per_formula_unit_A3": 31.13, "mean_bond_A_and_coordination": {"Al": [1.883, 6.0], "Ti": [1.929, 5.5]}, "framework's_bonds": {"ideal": 48, "lost": 0, "new": 0}, "largest_shift_from_an_ideal_site_A": 0.18, "HSE06_gap_eV": 4.35}}, "run_times": ["a search with the learned potential PET-MAD, 4 runs (24 atoms): 101 to 150 s each on 16 vCPUs (AMD EPYC, Intel Xeon).", "a search with the learned potential PET-MAD, 4 runs (24 atoms): 127 to 162 s each on 32 vCPUs (AMD EPYC, Intel Xeon).", "PBEsol relaxation in VASP, 26 runs (24 atoms): 53 to 329 s each on 16 vCPUs (AMD EPYC, Intel Xeon).", "PBEsol forces on displaced atoms in VASP, 10 runs (24 atoms): 556 to 1,708 s each on 16 vCPUs (AMD EPYC, Intel Xeon).", "r²SCAN+rVV10 relaxation in VASP, 5 runs (24 atoms): 306 to 2,374 s each on 16 vCPUs (AMD EPYC, Intel Xeon).", "PBEsol permittivity and Born charges by perturbation theory in VASP, 3 runs (24 atoms): 464 to 1,148 s each on 16 vCPUs (AMD EPYC).", "r²SCAN+rVV10 forces on displaced atoms in VASP, 6 runs (24 atoms): 585 to 1,204 s each on 16 vCPUs (AMD EPYC, Intel Xeon).", "r²SCAN+rVV10 relaxation under constant forces in VASP, 2 runs (24 atoms): 741 to 980 s each on 16 vCPUs (AMD EPYC).", "r²SCAN+rVV10 levels on a fine mesh in VASP (24 atoms): 492 s on 16 vCPUs (AMD EPYC).", "PBEsol relaxation under constant forces in VASP, 2 runs (24 atoms): 145 to 230 s each on 16 vCPUs (AMD EPYC, Intel Xeon).", "PBEsol levels on a fine mesh in VASP, 5 runs (24 atoms): 161 to 357 s each on 16 vCPUs (AMD EPYC, Intel Xeon).", "LDA relaxation in VASP, 4 runs (24 atoms): 44 to 309 s each on 16 vCPUs (AMD EPYC, Intel Xeon).", "LDA forces on displaced atoms in VASP, 3 runs (24 atoms): 140 to 555 s each on 16 vCPUs (AMD EPYC, Intel Xeon).", "LDA permittivity and Born charges by perturbation theory in VASP (24 atoms): 857 s on 16 vCPUs (Intel Xeon).", "LDA relaxation under constant forces in VASP, 2 runs (24 atoms): 182 to 213 s each on 16 vCPUs (AMD EPYC).", "LDA levels on a fine mesh in VASP (24 atoms): 208 s on 16 vCPUs (AMD EPYC).", "HSE06 single point in VASP, 4 runs (24 atoms): 594 to 746 s each on 32 vCPUs (AMD EPYC).", "dielectric-dependent hybrid single point in VASP (24 atoms): 579 s on 32 vCPUs (AMD EPYC)."]}